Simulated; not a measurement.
{"formula": "CaGa2SiO6", "space_group": "C2/c", "property": "relaxed structure and formation energy", "method": {"name": "r²SCAN", "program": "dft", "known_error": "On oxides and halides in our tests, it missed measured formation enthalpies by 0.07 eV per atom and volumes by 1% on average. Its competing phases and elements may have used any of our builds. Put on one zero, their energies agreed within 0.13 meV per atom in nine of ten, but about one magnetic run in fifty ended in another state."}, "notes": ["A learned potential took the relaxation's first steps, and DFT finished it. No distortion of lower symmetry was looked for, except any that an order of spins or orbitals brings, so the crystal may be unstable against one.", "The hull is built from a list of measured and predicted phases of these elements, in the same method. Most of those were relaxed by a learned potential and then loosely by DFT, which in a few left the potential's cell as it was.", "A label such as O1 counts that element's sites, in the structure's order.", "Our list of phases has no other structure of this formula, so none was compared.", "The gap in r²SCAN is typically 20 to 30% too narrow, by our tests."], "values": {"formation_energy_eV_per_atom": -2.62, "energy_above_hull_meV_per_atom": 73, "cohesive_energy_eV_per_atom": 5.57, "band_gap_eV": 3.77, "gap_is_direct": false, "least_direct_gap_eV": 3.95, "density_g_per_cm3": 3.99, "volume_Å3_per_atom": 12.65, "magnetic_order": "none", "dimensions_of_bonding": 3, "is_polar": false, "nearest_neighbours_Å": {"Si–O": 1.61, "Ga–O": 1.82, "Ca–O": 2.32}, "neighbours": {"Ca": "8 O at 2.32 to 2.71 Å", "Ga": "4 O at 1.82 to 1.87 Å [GaO₄, with angles of 94 to 136°]", "Si": "4 O (2 at 1.61 and 2 at 1.63 Å) [SiO₄ tetrahedron, angles 105 to 119°]", "O1": "1 Si at 1.61 Å, 1 Ga at 1.85 Å (Si–O–Ga 152°) and 1 Ca at 2.32 Å", "O2": "1 Si at 1.63 Å, 1 Ga at 1.87 Å (Si–O–Ga 132°) and 2 Ca at 2.54 and 2.71 Å", "O3": "2 Ga at 1.82 and 1.84 Å (123° apart) and 1 Ca at 2.53 Å"}, "shortest_distances_of_other_pairs_Å": {"Ca–Si": 3.04, "Ga–Si": 3.2, "Ga–Ga": 3.21, "Ca–Ga": 3.26}, "lowest_mixture_of_other_formulas": [{"formula": "Ca3Ga2Si3O12", "space_group": "Ia-3d", "share_of_atoms": 0.667, "formation_energy_eV_per_atom": -2.996, "structure_is_from": "the Materials Project"}, {"formula": "Ga2O3", "space_group": "C2/m", "share_of_atoms": 0.333, "formation_energy_eV_per_atom": -2.087, "structure_is_from": "the Materials Project"}], "energy_above_that_mixture_meV_per_atom": 73}, "structure": {"cell": {"a": 10.602, "b": 8.864, "c": 6.085, "beta": 117.8}, "sites": [["Ca", "4e", 0, 0.1877, 0.25], ["Ga", "8f", 0.1972, 0.4415, 0.1683], ["Si", "4e", 0, 0.8196, 0.25], ["O", "8f", 0.0968, 0.2723, 0.0009], ["O", "8f", 0.1048, 0.077, 0.6838], ["O", "8f", 0.1604, 0.4145, 0.4331]], "relaxed_in": "r²SCAN", "before_relaxation": {"source": "a calculated one from the Alexandria database", "space_group": "C2/c", "cell": {"a": 10.867, "b": 9.067, "c": 6.156, "beta": 118.43}, "sites": [["Ca", "4e", 0, 0.1967, 0.25], ["Ga", "8f", 0.2007, 0.4399, 0.1643], ["Si", "4e", 0, 0.8178, 0.25], ["O", "8f", 0.0961, 0.2732, 0.0027], ["O", "8f", 0.1032, 0.0826, 0.6811], ["O", "8f", 0.1636, 0.4178, 0.4287]]}}, "notes_on_the_results": {"notes": ["Through its 8 O, Ca shares edges with 2 Ca, 2 Ga and 3 Si, and corners with 6 Ga. Through its 4 O, Ga shares an edge with 1 Ca, and corners with 3 Ca, 2 Ga (Ga–O–Ga 123°) and 2 Si. Through its 4 O, Si shares edges with 3 Ca, and corners with 4 Ga.", "The formation energy is relative to fcc Ca, α-Ga, diamond Si and O₂ molecules.", "No moments survive from a start with parallel spins.", "The band gap is indirect, from the zone-boundary point k = (1, 0, 0) to Γ. The least direct gap lies at Γ. Here k is in the reciprocal axes of the conventional cell."]}, "run_times": {"relaxation_and_ground_state": ["The learned potential PET-MAD, first guess at the structure, which DFT may not use (20 atoms): 15 s on 4 vCPUs (Intel Xeon).", "r²SCAN single point (20 atoms, 36 k-points, spin-polarised): 26 s on 4 vCPUs (AMD EPYC).", "r²SCAN single point (20 atoms, 150 k-points): 9 s on 16 vCPUs (AMD EPYC).", "r²SCAN relaxation (20 atoms, 36 k-points, 5 steps): 11 s on 16 vCPUs (Intel Xeon).", "r²SCAN single point with band energies (20 atoms, 36 k-points, bands at 88 k-points): 13 s on 16 vCPUs (AMD EPYC).", "r²SCAN single point with band energies (20 atoms, 36 k-points, bands at 10 k-points): 12 s on 4 vCPUs (AMD EPYC).", "Together these used 12 vCPU-minutes."]}}